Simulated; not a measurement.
{"series": "Ions by the loss of NCMe from MCl2(NCMe), in the gas", "what_changes": "the central atom, M", "about": "These values are gathered from the members' own records, and the series may have further members that aren't given here. A pair of members is compared in the methods that have both. The methods disagree on it if two put it in opposite orders, each by more than any stated margin, and it's otherwise too close to tell if one is within that margin. Signs are counted likewise. A percentage is null where the mean size is within the margin. Agreement between methods doesn't show that they're right.", "quantities": [{"quantity": "the threshold at 0 K of dissociative ionisation, in eV", "methods_and_checks": ["A threshold is the least energy that an electron has to bring for the parts at rest, with no barrier or resonance calculated, and a negative one means that the step gives out energy. Single points in PySCF, in a triple-zeta basis with diffuse functions (quadruple zeta for CCSD(T)), on ωB97X-D3(BJ) structures, with a shared spin–orbit shift and, unless the value is vertical, zero-point energy. A member may never have been made. Each ion has the lowest form that any start reached. Other isomers weren't searched for, and may lie lower. The check that follows covers only the members that are marked as within it. On 16 measured thresholds of dissociative ionisation (of halomethanes, three hydrides and three carbonyls), ωB97M-V is off by a mean of 0.25 eV (2.1%), which passes the limit of 3% that was set beforehand, as do its trends."], "members": [{"member": "e⁻ + MoCl2(NCMe) → MoCl2⁺ + MeCN + 2 e⁻", "note": "MoCl2(NCMe) has 1 further Mo–C contact at a bonding distance (1.98 Å).", "ωB97M-V": 10.27, "PBE0-D3(BJ)": 10.43, "r²SCAN-D4": 10.44, "B2GP-PLYP-D3(BJ)": 10.42, "CCSD(T)": 10.34}, {"member": "e⁻ + CoCl2(NCMe) → CoCl2⁺ + MeCN + 2 e⁻", "ωB97M-V": 11.67, "PBE0-D3(BJ)": 11.3, "r²SCAN-D4": 10.89, "B2GP-PLYP-D3(BJ)": 11.54, "CCSD(T)": 11.54}, {"member": "e⁻ + NiCl2(NCMe) → NiCl2⁺ + MeCN + 2 e⁻", "note": "The methods disagree on the spin of NiCl2⁺: in CCSD(T) the quartet, at the neutral's structure, is 0.12 eV below the relaxed doublet that is given, in electronic energy. The methods disagree on the spin of NiCl2⁺: the quartet is lower in PBE0-D3(BJ) and r²SCAN-D4, by up to 0.57 eV. The relaxed NiCl2⁺ is taken as the doublet in every method. In ωB97M-V, NiCl2⁺ is a mixture of spins (⟨S²⟩ is 1.50, against 0.75 for a pure doublet), and no energy is corrected for that.", "ωB97M-V": 12.29, "PBE0-D3(BJ)": 12.19, "r²SCAN-D4": 12.28, "B2GP-PLYP-D3(BJ)": 12.43, "CCSD(T)": 12.55}, {"member": "e⁻ + ZnCl2(NCMe) → ZnCl2⁺ + MeCN + 2 e⁻", "ωB97M-V": 12.35, "PBE0-D3(BJ)": 12.06, "r²SCAN-D4": 11.9, "B2GP-PLYP-D3(BJ)": 12.35, "CCSD(T)": 12.41}, {"member": "e⁻ + SiCl2(NCMe) → SiCl2⁺ + MeCN + 2 e⁻", "ωB97M-V": 10.03, "PBE0-D3(BJ)": 9.97, "r²SCAN-D4": 9.83, "B2GP-PLYP-D3(BJ)": 9.95, "CCSD(T)": 10.01}, {"member": "e⁻ + GeCl2(NCMe) → GeCl2⁺ + MeCN + 2 e⁻", "ωB97M-V": 10.61, "PBE0-D3(BJ)": 10.52, "r²SCAN-D4": 10.48, "B2GP-PLYP-D3(BJ)": 10.59, "CCSD(T)": 10.61}, {"member": "e⁻ + SnCl2(NCMe) → SnCl2⁺ + MeCN + 2 e⁻", "ωB97M-V": 10.57, "PBE0-D3(BJ)": 10.46, "r²SCAN-D4": 10.45, "B2GP-PLYP-D3(BJ)": 10.6, "CCSD(T)": 10.59}], "agreement": {"margin": 0.05, "all methods": {"on_each_member's_sign": {"agree": 7, "disagree": 0}, "on_each_pair's_order": {"agree": 17, "disagree": 1, "too_close_to_tell": 3}}, "PBE0-D3(BJ) against ωB97M-V": {"on_each_member's_sign": {"agree": 7, "disagree": 0}, "on_each_pair's_order": {"agree": 18, "disagree": 1, "too_close_to_tell": 2}, "mean_difference": -0.123, "mean_absolute_difference_as_percent_of_the_mean_size": 1.5, "mean_absolute_difference_in_changes_between_members_as_percent_of_their_mean_size": 17.1}, "r²SCAN-D4 against ωB97M-V": {"on_each_member's_sign": {"agree": 7, "disagree": 0}, "on_each_pair's_order": {"agree": 17, "disagree": 1, "too_close_to_tell": 3}, "mean_difference": -0.217, "mean_absolute_difference_as_percent_of_the_mean_size": 2.4, "mean_absolute_difference_in_changes_between_members_as_percent_of_their_mean_size": 31.5}, "B2GP-PLYP-D3(BJ) against ωB97M-V": {"on_each_member's_sign": {"agree": 7, "disagree": 0}, "on_each_pair's_order": {"agree": 19, "disagree": 1, "too_close_to_tell": 1}, "mean_difference": 0.0129, "mean_absolute_difference_as_percent_of_the_mean_size": 0.7, "mean_absolute_difference_in_changes_between_members_as_percent_of_their_mean_size": 11.0}, "CCSD(T) against ωB97M-V": {"on_each_member's_sign": {"agree": 7, "disagree": 0}, "on_each_pair's_order": {"agree": 19, "disagree": 1, "too_close_to_tell": 1}, "mean_difference": 0.0371, "mean_absolute_difference_as_percent_of_the_mean_size": 0.7, "mean_absolute_difference_in_changes_between_members_as_percent_of_their_mean_size": 11.7}}}, {"quantity": "the threshold at 0 K of dissociative attachment, with the electron on what remains, in eV", "methods_and_checks": ["A threshold is the least energy that an electron has to bring for the parts at rest, with no barrier or resonance calculated, and a negative one means that the step gives out energy. Single points in PySCF, in a triple-zeta basis with diffuse functions (quadruple zeta for CCSD(T)), on ωB97X-D3(BJ) structures, with a shared spin–orbit shift and, unless the value is vertical, zero-point energy. A member may never have been made. Each ion has the lowest form that any start reached. Other isomers weren't searched for, and may lie lower. Thresholds of attachment aren't checked against measurements."], "members": [{"member": "e⁻ + MoCl2(NCMe) → MoCl2⁻ + MeCN", "note": "MoCl2(NCMe) has 1 further Mo–C contact at a bonding distance (1.98 Å).", "ωB97M-V": -0.78, "PBE0-D3(BJ)": -0.58, "r²SCAN-D4": -0.42, "B2GP-PLYP-D3(BJ)": -0.5, "CCSD(T)": -0.72}, {"member": "e⁻ + CoCl2(NCMe) → CoCl2⁻ + MeCN", "note": "In the reference determinant of B2GP-PLYP-D3(BJ), CoCl2⁻ is a mixture of spins (⟨S²⟩ is 2.17, against 2.00 for a pure triplet), which makes B2GP-PLYP-D3(BJ) less sure.", "ωB97M-V": -1.68, "PBE0-D3(BJ)": -1.51, "r²SCAN-D4": -1.6, "B2GP-PLYP-D3(BJ)": -1.78, "CCSD(T)": -1.55}, {"member": "e⁻ + NiCl2(NCMe) → NiCl2⁻ + MeCN", "ωB97M-V": -2.05, "PBE0-D3(BJ)": -1.9, "r²SCAN-D4": -1.7, "B2GP-PLYP-D3(BJ)": -2.44, "CCSD(T)": -2.07}, {"member": "e⁻ + ZnCl2(NCMe) → ZnCl2⁻ + MeCN", "ωB97M-V": -0.49, "PBE0-D3(BJ)": -0.52, "r²SCAN-D4": -0.55, "B2GP-PLYP-D3(BJ)": -0.43, "CCSD(T)": -0.36}, {"member": "e⁻ + SiCl2(NCMe) → SiCl2⁻ + MeCN", "ωB97M-V": -0.67, "PBE0-D3(BJ)": -0.79, "r²SCAN-D4": -0.84, "B2GP-PLYP-D3(BJ)": -0.71, "CCSD(T)": -0.77}, {"member": "e⁻ + GeCl2(NCMe) → GeCl2⁻ + MeCN", "ωB97M-V": -0.94, "PBE0-D3(BJ)": -0.98, "r²SCAN-D4": -1.03, "B2GP-PLYP-D3(BJ)": -0.92, "CCSD(T)": -0.98}, {"member": "e⁻ + SnCl2(NCMe) → SnCl2⁻ + MeCN", "ωB97M-V": -0.97, "PBE0-D3(BJ)": -1.0, "r²SCAN-D4": -1.02, "B2GP-PLYP-D3(BJ)": -0.94, "CCSD(T)": -1.0}], "agreement": {"margin": 0.05, "all methods": {"on_each_member's_sign": {"agree": 7, "disagree": 0}, "on_each_pair's_order": {"agree": 18, "disagree": 2, "too_close_to_tell": 1}}, "PBE0-D3(BJ) against ωB97M-V": {"on_each_member's_sign": {"agree": 7, "disagree": 0}, "on_each_pair's_order": {"agree": 19, "disagree": 1, "too_close_to_tell": 1}, "mean_difference": 0.0429, "mean_absolute_difference_as_percent_of_the_mean_size": 9.8, "mean_absolute_difference_in_changes_between_members_as_percent_of_their_mean_size": 22.6}, "r²SCAN-D4 against ωB97M-V": {"on_each_member's_sign": {"agree": 7, "disagree": 0}, "on_each_pair's_order": {"agree": 18, "disagree": 2, "too_close_to_tell": 1}, "mean_difference": 0.06, "mean_absolute_difference_as_percent_of_the_mean_size": 15.3, "mean_absolute_difference_in_changes_between_members_as_percent_of_their_mean_size": 37.9}, "B2GP-PLYP-D3(BJ) against ωB97M-V": {"on_each_member's_sign": {"agree": 7, "disagree": 0}, "on_each_pair's_order": {"agree": 19, "disagree": 1, "too_close_to_tell": 1}, "mean_difference": -0.02, "mean_absolute_difference_as_percent_of_the_mean_size": 12.1, "mean_absolute_difference_in_changes_between_members_as_percent_of_their_mean_size": 34.8}, "CCSD(T) against ωB97M-V": {"on_each_member's_sign": {"agree": 7, "disagree": 0}, "on_each_pair's_order": {"agree": 19, "disagree": 0, "too_close_to_tell": 2}, "mean_difference": 0.0186, "mean_absolute_difference_as_percent_of_the_mean_size": 6.7, "mean_absolute_difference_in_changes_between_members_as_percent_of_their_mean_size": 16.3}}}]}